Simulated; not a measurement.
{"formula": "Zn4BeS5", "space_group": "I-4m2", "property": "large polarons", "method": {"name": "r²SCAN, by Fröhlich's model and Feynman's solution of it, from the band masses, the Born charges and the vibrations at Γ", "program": "dft", "known_error": "In our tests on six simple semiconductors and halides, the electrons' coupling lay within 20% of the value that follows from measurements in five (listed by Devreese, arXiv:cond-mat/0004497) and was half of it in CuCl (whose measured phonon we took from memory), and holes, edges of d or f bands and compounds of Pb, Bi or Po weren't tested."}, "notes": ["Masses are in electron masses, at the polar phonons' energy from each band edge, and α is the Fröhlich coupling. The model leaves out short-range forces, which can trap a carrier whatever its α.", "The remaining notes are on the crystal's structure and ground state.", "The gap in r²SCAN is typically 20 to 30% too narrow, by our tests."], "structure": {"cell": {"a": 3.726, "c": 26.625}, "sites": [["Zn", "4e", 0, 0, 0.1981], ["Zn", "4e", 0, 0, 0.4057], ["Be", "2a", 0, 0, 0], ["S", "2c", 0, 0.5, 0.25], ["S", "4f", 0, 0.5, 0.042], ["S", "4f", 0, 0.5, 0.6462]], "relaxed_in": "r²SCAN", "starting_structure": "a calculated one, made by putting other elements into a structure from the Materials Project or the Crystallography Open Database and relaxing it with the learned potential PET-OMat"}, "values": {"electron_frohlich_coupling": 0.569, "electron_polaron_binding_meV": 27, "electron_polaron_mass_m_e": 0.26, "hole_frohlich_coupling": 0.963, "hole_polaron_binding_meV": 46, "hole_polaron_mass_m_e": 0.78, "mean_longitudinal_polar_phonon_meV": 47}, "ground_state": {"method": "r²SCAN", "program": "dft", "energy_above_hull_meV_per_atom": 22, "magnetic_order": "none"}, "notes_on_the_results": {"notes": ["ε∞ is 5.34 and ε₀ is 8.39, and 1/ε∞ − 1/ε₀, as a mean over directions, is 0.0682. The longitudinal polar modes that screen most lie between 37 and 59 meV.", "Electrons, at Γ: the conductivity mass is 0.24, and α uses ⟨√m⟩² = 0.24. Summed over the polar modes, α is 0.57, and with a mean phonon of 47 meV the length √(ħ/2mω) is 18.4 Å. The polaron is bound by 27.1 meV, and its mass is 0.26.", "Holes, at Γ: the conductivity mass is 0.64, and α uses ⟨√m⟩² = 0.68, over 2 bands. Summed over the polar modes, α is 0.96, and with a mean phonon of 47 meV the length √(ħ/2mω) is 10.9 Å. The polaron is bound by 46.1 meV, and its mass is 0.78. By direction and band, the masses run from about 0.20 to 2.6 or more, so one mass stands for them only roughly."]}, "run_times": {"this_property": ["r²SCAN DFPT Γ-point phonons, permittivity and Born charges with their ground state (10 atoms, 49 k-points, further k-points of its own for the field's response): 24 s on 16 vCPUs (AMD EPYC).", "r²SCAN single point with band energies, 2 runs (10 atoms, 49 k-points): 7 s (bands at 7 k-points) and 13 s (bands at 49 k-points) on 4 vCPUs (AMD EPYC).", "Together these used 7.7 vCPU-minutes."]}}